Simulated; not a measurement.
{"formula": "AgGeIrO6", "space_group": "C2/c", "property": "electric field gradients and quadrupole couplings", "method": {"name": "r²SCAN", "program": "dft", "known_error": "These runs use the DFT code's usual PAW data, as the ground state did."}, "notes": ["The gradients are for atoms at rest. Vzz is the tensor's principal value of largest size. A coupling is the size of eQVzz/h, for the isotope's tabulated quadrupole moment Q (Stone, IAEA, INDC(NDS)-0833, 2021). A site's number counts its element's sites in the structure's order.", "Spin–orbit coupling is left out, which can move the gradients at and beside Ir. In our tests it moved some heavy elements' by next to nothing, and Bi's in Bi₂Se₃ by over half.", "The gradients are those of the magnetic state, whose order, uneven filling of the orbitals or slight distortion can give a site a gradient or an asymmetry that the structure's symmetry forbids. Where it makes a site's atoms differ, the largest is given. An NQR line leaves out the hyperfine field of that order, which would split it.", "The gradient at Ir depends on how its open d shell is filled, which spin–orbit coupling, left out here, can change. In our tests on four salts of Fe with nearly degenerate d orbitals, the splittings were mostly 1.6 to 3 times too large.", "The remaining notes are on the crystal's structure and ground state.", "Without a U, r²SCAN can turn an insulating oxide or halide with moments into a metal.", "The magnetic orders were compared without spin–orbit coupling, which is strong on Ir, and can change which is lowest.", "r²SCAN can give a metal moments that are too large, or that the real one lacks, and can choose the wrong order."], "caution": "Some of these results are doubtful; see the notes after them.", "values": {"sites": {"Ag": {"Vzz_1e21_V_per_m2": -10.5, "asymmetry": 0.43}, "Ge": {"Vzz_1e21_V_per_m2": -4.21, "asymmetry": 0.44, "isotope": "73Ge", "quadrupole_coupling_size_MHz": 19.9, "highest_NQR_line_MHz": 3.27}, "Ir": {"Vzz_1e21_V_per_m2": 5.29, "asymmetry": 0.45, "Vzz_axis": "at 72° to its shortest bond (to O)", "isotope": "191Ir", "quadrupole_coupling_size_MHz": 104, "highest_NQR_line_MHz": 53.9}, "O1": {"Vzz_1e21_V_per_m2": -8.0, "asymmetry": 0.4, "isotope": "17O", "quadrupole_coupling_size_MHz": 4.95, "highest_NQR_line_MHz": 1.44}, "O2": {"Vzz_1e21_V_per_m2": -7.85, "asymmetry": 0.73, "isotope": "17O", "quadrupole_coupling_size_MHz": 4.86, "highest_NQR_line_MHz": 1.34}, "O3": {"Vzz_1e21_V_per_m2": 6.34, "asymmetry": 0.98, "isotope": "17O", "quadrupole_coupling_size_MHz": 3.93, "highest_NQR_line_MHz": 1.04}}}, "structure": {"cell": {"a": 5.021, "b": 8.823, "c": 9.35, "beta": 92.13}, "sites": [["Ag", "4a", 0, 0, 0], ["Ge", "4e", 0, 0.3173, 0.25], ["Ir", "4e", 0, 0.6509, 0.25], ["O", "8f", 0.1387, 0.4832, 0.3615], ["O", "8f", 0.1899, 0.1709, 0.3639], ["O", "8f", 0.1967, 0.2014, 0.8591]], "relaxed_in": "r²SCAN", "starting_structure": "a calculated one from the Alexandria database"}, "ground_state": {"method": "r²SCAN", "program": "dft", "energy_above_hull_meV_per_atom": 90, "magnetic_order": "antiferromagnetic"}, "notes_on_the_results": {"notes": ["By Löwdin's projections in the DFT code, Ir's d orbitals hold 6.58 electrons, and dxy + dx²−y² − (dxz + dyz)/2 − dz² is −0.03, with z along the axis of Vzz. These counts move charge from anions to cations, so they compare only between sites with like neighbours, and to about 0.03 electron. A positive imbalance makes Vzz more positive, but uneven p orbitals, which aren't counted, often outweigh it.", "The gradient at Ir is less sure than the known error says.", "At Ag, Ge, O1, O2 and O3, a coarser mesh of k-points may change the gradient by up to a quarter, or by 0.04 × 10²¹ V/m² where it is small.", "Where the asymmetry is near 1, Vzz's sign and axis say little.", "The remaining notes are on the crystal's structure and ground state.", "The crystal's relaxation began in space group P-31c with 18 atoms in the primitive cell, and didn't keep that symmetry.", "Spin–orbit coupling takes the ground state's density of states at the Fermi level from 0.11 to 0.15 per eV per atom."]}, "run_times": {"this_property": ["r²SCAN single point with electric field gradients (36 atoms, 250 k-points, spin-polarised): 1.9 min on 16 vCPUs (Intel Xeon).", "r²SCAN single point with electric field gradients on a coarser k-mesh as a check (36 atoms, 128 k-points, spin-polarised): 81 s on 16 vCPUs (Intel Xeon).", "r²SCAN single point (36 atoms, 300 k-points, spin-polarised): 2.3 min on 16 vCPUs (AMD EPYC).", "Together these used 89 vCPU-minutes."]}}